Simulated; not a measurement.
{"formula": "Sc5MoN6", "space_group": "C2/m", "property": "magnetic moments under pressure", "method": {"name": "r²SCAN, from cells of slightly less and more volume with the shape and atoms relaxed, at 0 K", "program": "dft", "known_error": "In our tests of r²SCAN on three strongly magnetic metals, the net moment's fall with pressure was within 12% of the measured one in two of them, but three times too small in YFe₂, and in 29 crystals whose d ln m/d ln V was 1 or more, another meta-GGA found no magnetic order in half, and typically differed by a factor of two in the rest."}, "notes": ["The remaining notes are on the crystal's structure and ground state.", "r²SCAN can give a metal moments that are too large, or that the real one lacks, and can choose the wrong order."], "structure": {"cell": {"a": 5.456, "b": 9.459, "c": 5.466, "beta": 109.53}, "sites": [["Sc", "2a", 0, 0, 0], ["Sc", "4g", 0, 0.3332, 0], ["Sc", "4h", 0, 0.1668, 0.5], ["Mo", "2d", 0, 0.5, 0.5], ["N", "4i", 0.2523, 0, 0.7502], ["N", "8j", 0.2478, 0.3344, 0.7474]], "relaxed_in": "r²SCAN", "starting_structure": "a calculated one from the Alexandria database"}, "values": {"log_moment_slope_with_log_volume": 1.7, "hydrostatic_bulk_modulus_GPa": 221}, "ground_state": {"method": "r²SCAN", "program": "dft", "energy_above_hull_meV_per_atom": 9, "magnetic_order": "antiferromagnetic"}, "notes_on_the_results": {"notes": ["With 2% less and more volume (steps of 0.02 in ln V), and the shape and atoms relaxed, in the same magnetic order, the pressure changes by +4.62 and −4.23 GPa, which is a bulk modulus of 221 GPa. Each 1% of volume changes a by 0.33%, b by 0.34% and c by 0.33%, and the angles too.", "The integral of the spin density's size, which is 0.20 μB per atom, changes by −3.19% when squeezed and by +3.59% when stretched, so d ln m/d ln V is 1.70."]}, "run_times": {"this_property": ["r²SCAN relaxation in a fixed cell, 9 runs (24 atoms, 384 k-points, spin-polarised): from 96 s (1 step) to 3.0 min (3 steps) on 16 vCPUs (AMD EPYC), summing to 21 min."]}}